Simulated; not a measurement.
{"conductor": "RuSi (CsCl type)", "space_group": "Pm-3m (221)", "shape": "a free-standing wire along [110]", "atoms_in_the_bare_cut's_repeat": "Ru4Si4", "nominal_diameter_nm_at_r²SCAN's_lattice": 0.55, "series": ["The wires of RuSi (CsCl type) along [110]"], "about": "The ballistic conductance counts the channels that are open along the current, with the atoms at rest. It's the most that this perfect periodic structure could pass, with ideal contacts, and isn't a resistivity: a real line conducts far less once it's longer than a mean free path, and roughness can scatter its surface's states most.", "method": "Plane-wave PAW DFT in VASP, in r²SCAN, PBEsol and RPBE, at 450 eV, with the datasets Si and Ru_pv, about 11 Å of vacuum and no dipole correction. The structure is r²SCAN's, and in PBEsol and RPBE it's scaled evenly to that method's own bulk volume, without being relaxed again. The self-consistent run, which gives the work function, has a Gaussian smearing of 0.06 eV, and k-points that span 60 Å or more. In its fixed potential we took the bands and their slopes at 64 k-points in r²SCAN, on a mesh that is 4 times as fine near the Fermi level. Our own script then continued each level linearly across its cell of that mesh, found the chemical potential at 300 K, and averaged the number of open channels over the electrons' energies. The bulk's values are calculated likewise, along the same direction. The nominal diameter and cross-section are those of a cylinder that holds the conductor's atoms at the bulk's mean volume for an atom. The excess energy is at 0 K, over as much of the bulk crystal as its atoms make. 1 fΩ m² is 10⁻¹⁵ Ω m², and one quantum is 77.5 µS.", "structure_found_by": "Of the round cuts of about this diameter through the crystal, we took the one that breaks the fewest bonds for its girth and keeps near the formula, by a count of bonds and not by DFT. It keeps r²SCAN's bulk lattice along its axis, in the shortest repeat. PBEsol relaxed all its atoms, both as cut and from a shaken start with no symmetry. The shaken one ended 0.007 eV lower, and r²SCAN then relaxed that. Longer repeats and other packings weren't searched, so it needn't be the lowest form, and a real wire might reconstruct or break up. r²SCAN's relaxation has 0.1 eV of smearing, and k-points that span 80 Å or more. With those it also tried a start with parallel moments and one with mixed signs. The cell is 0.120 eV lower with moments, so it was relaxed again with them, and the other methods start from those. Each method's final run also started from larger moments, whose state is taken, with no further relaxation, if it's over 3 meV lower. r²SCAN was also searched again with its final run's settings, from parallel and mixed moments, and the lowest settled state is taken if it's over 3 meV lower, in that method alone and with no further relaxation. Another magnetic order may be lower still.", "tests": "Our sums gave free electrons' exact conductance within 1% in one, two and three dimensions, but they can miscount at a node or a small gap, usually upwards, unless the mesh there is very fine. Several metals' bulk conductances are within about 1% of those that a second code, our DFT code, gave by another method, and CoSi's and CuAl2's within 3%. A finer mesh moved most tested bulks' by at most about 1%. In six wires, of Cu, Ru, Mo, NiAl, CoSi and NbAs, a cutoff of 600 eV, 5 Å more vacuum or denser k-points in the self-consistent run moved r²SCAN's conductance by at most 1.3%, its excess energy by 0.2% and its work function by 0.09 eV (2%). Two other settings matter more. ", "lab_check": "The conductance hasn't been checked against measurements. The work functions missed our check, on 24 clean faces of ten elements, in films of 1.5 nm or more, against Derry, Kern and Worth's recommended values (as arXiv:1902.07811 quotes them). On average r²SCAN's were 0.28 eV (5.9%) off, PBEsol's 0.20 eV (4.2%) and RPBE's 0.41 eV (8.7%), mostly too low, where our mark was 5%. Their changes between faces were 38 to 43% off, against a mark of 35%, though about 89% had the right sign.", "doubts": ["Some of these results are doubtful; see the notes after them."], "results": {"r²SCAN": {"ballistic_conductance_along": {"[110]": {"in_quanta_of_2e2_over_h": 2.69, "per_area_of_the_cross_section_per_fOhm_m2": 0.868, "the_bulk's_per_fOhm_m2": 0.431, "over_the_bulk's": 2.02, "quanta_with_the_chemical_potential_shifted_by_eV": {"-0.2": 3.75, "-0.1": 3.17, "+0.1": 2.12, "+0.2": 3.48}, "percent_in_the_up_spin": 30, "conductivity_over_the_bulk's_if_all_states_had_one_lifetime": 0.938}}, "density_of_states_at_the_chemical_potential_per_eV_and_atom_of_the_conductor": 0.553, "the_bulk's_density_of_states": 0.118, "work_function_eV": 4.42, "excess_energy_eV_per_atom": 1.508, "excess_energy_per_nominal_surface_J_m2": 2.7, "moments_in_the_atoms'_spheres_muB": {"least": -0.02, "most": 0.7, "sum": 1.78}}, "PBEsol": {"lengths_scaled_by": 0.9982, "ballistic_conductance_along": {"[110]": {"in_quanta_of_2e2_over_h": 2.51, "per_area_of_the_cross_section_per_fOhm_m2": 0.813, "the_bulk's_per_fOhm_m2": 0.451, "over_the_bulk's": 1.8, "quanta_with_the_chemical_potential_shifted_by_eV": {"-0.2": 3.73, "-0.1": 3.17, "+0.1": 2.41, "+0.2": 4.39}, "percent_in_the_up_spin": 56, "conductivity_over_the_bulk's_if_all_states_had_one_lifetime": 0.804}}, "density_of_states_at_the_chemical_potential_per_eV_and_atom_of_the_conductor": 0.763, "the_bulk's_density_of_states": 0.129, "work_function_eV": 4.42, "excess_energy_eV_per_atom": 1.643, "excess_energy_per_nominal_surface_J_m2": 2.95, "moments_in_the_atoms'_spheres_muB": {"least": -0.01, "most": 0.52, "sum": 1.34}}, "RPBE": {"lengths_scaled_by": 1.011, "ballistic_conductance_along": {"[110]": {"in_quanta_of_2e2_over_h": 2.74, "per_area_of_the_cross_section_per_fOhm_m2": 0.864, "the_bulk's_per_fOhm_m2": 0.441, "over_the_bulk's": 1.96, "quanta_with_the_chemical_potential_shifted_by_eV": {"-0.2": 3.85, "-0.1": 3.15, "+0.1": 2.22, "+0.2": 3.74}, "percent_in_the_up_spin": 48, "conductivity_over_the_bulk's_if_all_states_had_one_lifetime": 0.824}}, "density_of_states_at_the_chemical_potential_per_eV_and_atom_of_the_conductor": 0.793, "the_bulk's_density_of_states": 0.135, "work_function_eV": 4.28, "excess_energy_eV_per_atom": 1.308, "excess_energy_per_nominal_surface_J_m2": 2.29, "moments_in_the_atoms'_spheres_muB": {"least": -0.01, "most": 0.57, "sum": 1.46}}, "PBEsol+SOC": {"no_result": "It's magnetic in PBEsol, and we added spin–orbit coupling only where there are no moments."}}, "agreement_on_the_conductance_per_area": {"[110]": {"range_across_methods_as_percent_of_their_mean": 7, "it_is": "above the bulk's in every method"}}, "inside_the_wire": {"about": "In r²SCAN. The shares of the conductance along [110] weigh each state by its projections on the atoms' spheres, which favour d orbitals.", "a_bond_joins_atoms_of_the_ideal_cut_within_A": 3.03, "percent_of_the_bulk's_bonds_lost": 46, "mean_change_in_a_bond's_length_percent": -2.5, "widest_distance_across_between_nuclei_A": 4.3, "percent_of_atoms_that_lost_a_bond": 100, "percent_of_the_conductance_on_those": 100}, "structure_in_r²SCAN": {"repeat_A": [[4.1235, 0.0, 0.0]], "currents'_directions": {"[110]": [1.0, 0.0, 0.0]}, "atoms_A": [["Si", 1.914, 2.837, 7.549], ["Ru", -0.071, 2.945, 6.005], ["Si", 0.17, 5.081, 7.557], ["Ru", 2.156, 4.984, 6.012], ["Si", 1.978, 2.731, 5.022], ["Ru", -0.191, 2.946, 8.652], ["Si", 0.107, 5.204, 5.031], ["Ru", 2.274, 4.964, 8.659]], "their_moments_muB": [-0.02, 0.21, -0.02, 0.21, 0.0, 0.7, 0.0, 0.7]}, "notes_on_the_results": {"doubts": ["It has moments in r²SCAN, unlike the bulk in these runs. r²SCAN tends to overestimate a metal's moments, so they may be too large or spurious."]}, "run_times": ["r²SCAN relaxation of a bulk crystal, in VASP, 2 runs (2 atoms): 12 to 34 s each on 16 vCPUs (AMD EPYC).", "r²SCAN bands of a bulk crystal, in VASP (2 atoms): 191 s on 16 vCPUs (AMD EPYC).", "PBEsol relaxation of a bulk crystal, in VASP, 2 runs (2 atoms): 7 to 14 s each on 16 vCPUs (Intel Xeon).", "PBEsol bands of a bulk crystal, in VASP (2 atoms): 105 s on 16 vCPUs (Intel Xeon).", "RPBE relaxation of a bulk crystal, in VASP, 2 runs (2 atoms): 9 to 11 s each on 16 vCPUs (AMD EPYC).", "RPBE bands of a bulk crystal, in VASP (2 atoms): 84 s on 16 vCPUs (Intel Xeon).", "PBEsol bands with spin–orbit coupling of a bulk crystal, in VASP (2 atoms): 659 s on 16 vCPUs (AMD EPYC).", "PBEsol relaxation of a wire, in VASP, 2 runs (8 atoms): 155 to 257 s each on 16 vCPUs (AMD EPYC).", "r²SCAN relaxation of a wire, in VASP, 2 runs (8 atoms): 592 to 774 s each on 16 vCPUs (AMD EPYC).", "r²SCAN single point of a wire, in VASP, 5 runs (8 atoms): 193 to 753 s each on 16 vCPUs (AMD EPYC, Intel Xeon).", "r²SCAN bands of a wire, in VASP (8 atoms): 1,060 s on 16 vCPUs (AMD EPYC).", "r²SCAN single point of a bulk crystal, in VASP (2 atoms): 142 s on 16 vCPUs (AMD EPYC).", "PBEsol bands of a wire, in VASP (8 atoms): 808 s on 16 vCPUs (AMD EPYC).", "PBEsol single point of a wire, in VASP (8 atoms): 70 s on 16 vCPUs (AMD EPYC).", "PBEsol single point of a bulk crystal, in VASP (2 atoms): 26 s on 16 vCPUs (AMD EPYC).", "RPBE bands of a wire, in VASP (8 atoms): 544 s on 16 vCPUs (AMD EPYC).", "RPBE single point of a wire, in VASP (8 atoms): 127 s on 16 vCPUs (AMD EPYC).", "RPBE single point of a bulk crystal, in VASP (2 atoms): 39 s on 16 vCPUs (AMD EPYC)."]}